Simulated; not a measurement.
{"series": "the N 1s line of N that is bonded to five Ti and one Ta at an interface, from that of the TiN electrode there, by the stack", "what_changes": "the stack, and the atom's own place and strain", "about": "These values are gathered from the members' own records, and the series may have further members that aren't given here. A pair of members is compared in the methods that have both. The methods disagree on it if two put it in opposite orders, each by more than any stated margin, and it's otherwise too close to tell if one is within that margin. Signs are counted likewise. A percentage is null where the mean size is within the margin. Agreement between methods doesn't show that they're right.", "quantities": [{"quantity": "its shift, in eV", "methods_and_checks": ["XPS binding energies by ΔSCF in VASP 6.6.1, with plane waves to 420 eV and PAW potentials, in the meta-GGA r²SCAN, the meta-GGA LAK and the GGA PBEsol, each self-consistent. A binding energy is the total energy with one core electron taken from one atom, less the ground state's, with the atoms held. The valence electrons relax about the hole. The hole is spherical and has no spin, and the other core electrons are frozen, so there are no multiplets, spin–orbit splittings, satellites or widths. The structures were relaxed beforehand in our DFT code's r²SCAN. The runs have the one k-point (¼, ¼, 0), 0.2 eV of Gaussian smearing and no spin. The electron goes to the Fermi level, so the cell stays neutral. The hole's periodic images are removed by this study's own model of a Gaussian charge between grounded plates, with the oxide's calculated optical permittivity. The metal's electrons screen the hole, partly on its own atom, whose gain is counted in the bands within about 1 eV of the Fermi level. Holes are made only in the metal and within about 5.5 Å of it, since in so small a cell a further one and its images can pull the oxide's conduction band down to the Fermi level. Each binding energy is calculated as a difference from the same line in a gas, and put on an absolute scale by the measured N 1s at 405.56 eV in NH₃ (as given in Huang, J. Chem. Theory Comput., 20, 7990, 2024). A shift uses no measured value. Against measurements, this study's HSE06 values (r²SCAN's at metals) were off on average by 0.32 eV (28.4%) in 55 shifts of atoms at interfaces or defects (with the right sign in 50 of the 51 of 0.3 eV or more), 0.33 eV (12.1%) in 16 shifts between layers (with the right sign in 16 of the 16 of 0.3 eV or more) and 0.42 eV (42% of a typical shift of 1 eV) in 38 lines counted from another element's or from a metal's Fermi level. Our marks are 25% with nine right signs in ten for each of the first two groups, and 0.5 eV for the third. By those, the first misses. Without GeO₂'s values, whose miss led us to change Ge's PAW file, the first group was 0.29 eV (26.6%) off, and the first misses. 49 more measured values have no calculated one. A measured peak's assignment to a bonding is itself often inferred, and some were measured on another shell, as Ga's and Ge's 3d. As a test of the frozen core, HSE06's shifts between gas molecules were set against all-electron ΔSCF in PySCF: N 1s was, on average over 5 shifts, 0.07 eV (2%) off. Each value is one atom's, in one small model, and atoms of one bonding differ by a few tenths of an eV in a glass. The core is frozen but for the hole."], "members": [{"member": "N107 in a stack of amorphous Ta₂O₅ between TiN(001) electrodes, in the electrode's outer plane at interface 1", "r²SCAN": 0.39, "LAK": 0.41, "PBEsol": 0.36}, {"member": "N112 in a stack of amorphous Ta₂O₅ between TiN(001) electrodes with 5.2 more O per nm², in the electrode's outer plane at interface 1", "r²SCAN": -0.76, "LAK": -0.79, "PBEsol": -0.72}], "agreement": {"margin": 0.1, "all methods": {"on_each_member's_sign": {"agree": 2, "disagree": 0}, "on_each_pair's_order": {"agree": 1, "disagree": 0}}, "LAK against r²SCAN": {"on_each_member's_sign": {"agree": 2, "disagree": 0}, "on_each_pair's_order": {"agree": 1, "disagree": 0}, "mean_difference": -0.005, "mean_absolute_difference_as_percent_of_the_mean_size": 4.3, "mean_absolute_difference_in_changes_between_members_as_percent_of_their_mean_size": 4.3}, "PBEsol against r²SCAN": {"on_each_member's_sign": {"agree": 2, "disagree": 0}, "on_each_pair's_order": {"agree": 1, "disagree": 0}, "mean_difference": 0.005, "mean_absolute_difference_as_percent_of_the_mean_size": 6.1, "mean_absolute_difference_in_changes_between_members_as_percent_of_their_mean_size": 6.1}}}]}